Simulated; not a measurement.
{"formula": "Zr8Co3Pd", "space_group": "C222", "property": "Bader charges", "method": {"name": "r²SCAN, with Bader's analysis of the density", "program": "our DFT code", "known_error": "In our tests on over 100 crystals, our DFT code's and VASP's mean charges of an element differed by 0.01 e in the median, and by about 0.3 e at most, in perchlorates, where our DFT code's match a calculation with all the electrons."}, "notes": ["Sites are numbered by element in the order of the structure's list, and are given only where an element's atoms differ by 0.05 e or more.", "A Bader charge is not an oxidation state: in a salt it's usually smaller, and in an alloy it also counts how the atoms share the space.", "Our own script averages the atoms' charges, and gives any maximum of the density on a bond between two like atoms of a non-metal or metalloid to those atoms.", "Electrons between the atoms, as in an electride, count as an atom's unless the density has a maximum there.", "The remaining notes are on the crystal's structure and ground state.", "r²SCAN puts the magnetic metals Cr, Fe and Co too low in energy beside many of their compounds, so one that has been made can seem unstable, most of all where that element is among its competing phases.", "r²SCAN can give a metal moments that are too large, or that the real one lacks, and can choose the wrong order."], "caution": "The crystal's structure or ground state is in some doubt; see the notes after the results.", "values": {"mean_charges_e": {"Zr": 0.86, "Co": -1.67, "Pd": -1.85}, "charges_of_unlike_sites_e": {"Co1": -1.73, "Co2": -1.77, "Co3": -1.51}, "mean_basin_volumes_Å3": {"Zr": 18.3, "Co": 19.5, "Pd": 22.9}}, "structure": {"cell": {"a": 5.519, "b": 9.029, "c": 9.131}, "sites": [["Zr", "4k", 0.25, 0.25, 0.5858], ["Zr", "4k", 0.25, 0.25, 0.9208], ["Zr", "8l", 0.2451, 0.4206, 0.2399], ["Co", "2a", 0, 0, 0], ["Co", "2b", 0, 0.5, 0], ["Co", "2c", 0.5, 0, 0.5], ["Pd", "2d", 0, 0, 0.5]], "relaxed_in": "r²SCAN", "starting_structure": "a calculated one, made by putting other elements into a structure from the Materials Project or the Crystallography Open Database and relaxing it with the learned potential PET-OMat"}, "ground_state": {"method": "r²SCAN", "program": "our DFT code", "energy_above_hull_meV_per_atom": 53, "magnetic_order": "antiferromagnetic", "kind_of_order_is_decided_in_this_method": false}, "notes_on_the_results": {"notes": ["The remaining notes are on the crystal's structure and ground state.", "The magnetic order is undecided, since the lowest states are too close to rank with confidence."]}, "run_times": {"this_property": ["Our DFT code, r²SCAN single point with Bader charges (24 atoms, 192 k-points, spin-polarised): 9.2 min on 16 vCPUs (AMD EPYC)."]}}